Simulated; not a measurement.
{"material": "amorphous SiO₂/largely crystalline HfO₂ with an oxide layer of Be", "family": "dipole layers between amorphous silica and largely crystalline hafnia", "design": {"dopant": "Be", "codopant": null, "share": 50}, "added_cations_1e14_per_cm2": {"Be": 7.26}, "method": "Learned potentials made this structure. NEP89 quenched the two films, and PET-MAD relaxed them, and then, with every mass set to 25 u, melted the middle of the stack at 5000 K, held it at 3200 K for 4.5 ps, cooled it to 1400 K in 9 ps and then to 100 K, and relaxed it. r²SCAN at 500 eV (PAW, Γ point, dipole correction) then relaxed it for up to 12 steps, towards 0.12 eV/Å. Atoms tagged 0 stayed where the potentials put them, and those tagged 2 moved as one body. The undoped stacks' and crystalline oxides' values were calculated beforehand in the DFT code, with the same PAW files. A threshold shift is the vacuum step of a blank, which is the same stack with a layer of HfO₂, less this stack's.", "check_against_measurements": "This method missed its check: for six elements, differences between mean shifts were 0.32 V off, where 0.25 was allowed and predicting no change gives 0.44. That supports a large change's direction, and not its size. The other quantities are unchecked. No measured shift was compared for Be.", "limits": "There is no silicon channel, gate metal or fixed charge, and the layer was put at the interface by hand. The potentials have no explicit long-range electrostatics. PET-MAD's energies favour large dipoles more than r²SCAN's do, so it probably exaggerates differences between layers. The slab's free faces can set its gap. The melt's height is fixed by an assumed volume for each oxide, which the added thickness mostly repeats.", "note": "This is one small glass. Its step scatters from glass to glass by 0.6 to 1.2 V, depending on the layer, so only the mean of many is a prediction. A state's shares are as the DFT code divides it among the atoms, and another division would give other shares.", "zero_of_the_shifts": "The blank only adds HfO₂ to HfO₂, which should shift nothing, yet its vacuum step lies 0.26 ± 0.05 V from that of the stack with no layer, for an unknown cause. So the zero of these shifts is unsure by about that much, and those from the blank were mostly more negative than the measured ones.", "threshold_shift_of_all_cells_V": {"mean": 0.151, "standard_error": 0.078, "cells": 127, "mean_from_the_stack_with_no_layer": 0.411}, "r2SCAN": {"vacuum_step_hafnia_less_silica_eV": -1.622, "slab_gap_eV": 3.942, "highest_filled_state_shares": {"Si": 0.02, "O": 0.95, "Hf": 0.02, "Be": 0.02}, "lowest_empty_state_shares": {"Si": 0.0, "O": 0.4, "Hf": 0.6, "Be": 0.0}, "threshold_shift_V": 0.77, "largest_force_left_eV_per_angstrom": 0.087, "dopants": {"Be": {"effective_coordination_number": 2.98, "oxygen_bond_angstrom": 1.56, "share_of_its_oxygens_on_Si": 0.59, "share_of_its_oxygens_on_Hf": 0.53}}, "Si_O_Si_bridges": 42, "oxygens_on_one_Si": 12, "O_O_bonds": 0}, "structure_from_the_learned_potentials": {"cell_angstrom": [10.5, 10.5, 28.0], "elements": "Si O Si O O O O O O Si O O O O Si Si O Si O Si O O O O Si O Si Si O O Si O O Si Si Si O O O Si O Si O O O Si Si Si Si O O O O O O O O O O O Si Si O O Si O O Si O O O O O O O Hf Hf O O Hf O O O Hf O O Hf O Hf O O Hf O Hf O O Hf Hf O O Hf O O Hf O O O O Hf Hf Hf O O O O O Hf O Hf O O O O O O O O Hf Hf O O O Hf Hf Hf O O O O O O Hf Hf O O O O O Be O O Be Be Be Be O O Be Be Be", "tags": "0001010000110101000111100111100111110110010100100001100100011101111000111121211111212121212121111122121121212222111221222221121112212212122212221111111111111111", "positions_angstrom": [[9.522, 5.212, 6.666], [1.116, 10.161, 7.876], [8.882, 2.516, 6.659], [1.868, 8.608, 11.622], [2.77, 6.05, 5.834], [8.011, 2.967, 12.292], [8.828, 3.955, 5.882], [6.67, 3.954, 9.232], [2.35, 8.626, 5.951], [1.227, 9.735, 6.287], [1.996, 6.091, 12.465], [9.02, 5.332, 12.789], [7.623, 1.512, 6.392], [4.207, 8.307, 10.272], [9.323, 7.994, 6.606], [3.406, 4.556, 9.377], [2.025, 3.406, 5.571], [4.542, 7.228, 9.117], [2.175, 1.933, 7.622], [3.189, 9.374, 10.975], [8.09, 0.621, 10.956], [1.016, 1.857, 9.977], [1.611, 1.223, 12.662], [5.944, 7.46, 8.298], [6.15, 8.318, 6.918], [4.051, 9.766, 12.337], [9.53, 6.219, 14.05], [9.78, 8.086, 9.686], [2.73, 0.028, 9.873], [8.635, 5.38, 8.034], [1.447, 2.0, 6.164], [4.36, 10.108, 14.957], [5.933, 2.052, 11.115], [8.267, 0.577, 14.361], [9.139, 4.023, 11.901], [1.256, 2.344, 11.515], [1.71, 0.561, 5.444], [4.18, 3.16, 9.667], [8.033, 1.397, 15.739], [3.375, 7.465, 6.402], [9.518, 6.581, 5.823], [7.248, 1.6, 11.932], [7.717, 8.217, 6.498], [4.492, 5.737, 9.698], [3.365, 7.484, 8.027], [2.111, 4.739, 6.547], [0.952, 7.325, 11.979], [8.258, 4.146, 9.009], [6.875, 0.624, 7.558], [3.033, 4.495, 7.843], [9.944, 7.774, 8.112], [7.016, 0.84, 13.319], [0.087, 3.33, 12.002], [5.924, 9.937, 7.01], [8.842, 2.826, 8.257], [10.149, 9.695, 9.966], [4.935, 7.755, 5.947], [0.576, 4.932, 7.046], [10.242, 9.147, 5.917], [0.065, 7.055, 10.643], [8.534, 10.028, 9.9], [5.705, 2.686, 9.634], [5.98, 1.523, 8.551], [10.482, 7.376, 13.299], [4.599, 9.026, 13.726], [8.983, 4.468, 10.374], [8.194, 8.408, 10.081], [1.67, 0.915, 8.774], [10.326, 1.927, 6.287], [8.086, 10.448, 8.403], [2.085, 4.808, 10.211], [6.064, 8.421, 13.806], [8.203, 9.545, 14.953], [3.063, 0.988, 16.88], [1.395, 4.679, 22.552], [1.342, 10.3, 17.086], [8.4, 6.124, 21.022], [1.446, 1.185, 18.92], [2.963, 8.732, 16.668], [10.15, 7.95, 18.519], [4.75, 8.879, 18.529], [10.346, 1.21, 16.956], [6.644, 2.288, 20.546], [10.315, 2.531, 18.373], [1.389, 2.236, 22.489], [6.558, 6.694, 16.861], [3.144, 3.531, 22.128], [3.221, 6.007, 17.183], [6.645, 3.538, 22.132], [1.323, 6.338, 18.838], [4.898, 9.93, 22.548], [3.187, 2.343, 18.434], [10.142, 7.531, 20.531], [3.123, 7.587, 18.464], [8.32, 1.49, 18.615], [6.651, 9.618, 17.096], [8.565, 10.404, 17.006], [4.78, 10.264, 17.02], [6.648, 10.258, 20.735], [8.401, 9.936, 22.546], [6.455, 2.419, 18.166], [3.148, 5.002, 20.736], [8.432, 9.068, 18.717], [6.645, 7.95, 18.473], [10.145, 10.257, 20.725], [9.794, 4.261, 17.603], [3.143, 2.281, 20.54], [10.16, 6.758, 16.969], [4.898, 0.873, 21.026], [10.148, 8.785, 22.114], [1.396, 0.87, 21.013], [10.137, 2.285, 20.534], [4.751, 3.641, 18.491], [9.701, 0.81, 13.682], [8.348, 6.477, 18.776], [8.396, 2.243, 22.498], [4.898, 6.121, 21.025], [1.892, 6.466, 15.217], [3.15, 8.784, 22.118], [6.658, 7.536, 20.54], [3.152, 7.53, 20.536], [3.15, 10.254, 20.728], [4.892, 4.682, 22.556], [10.172, 9.218, 16.837], [4.986, 6.438, 18.965], [1.398, 7.488, 22.484], [4.904, 1.041, 18.863], [1.14, 5.392, 16.869], [8.441, 5.637, 16.807], [8.408, 7.492, 22.497], [6.647, 5.009, 20.743], [10.047, 5.158, 15.184], [8.396, 0.877, 21.02], [1.397, 6.116, 21.018], [5.127, 5.193, 17.179], [4.891, 2.239, 22.502], [1.712, 3.545, 17.763], [4.903, 7.489, 22.495], [8.398, 4.686, 22.553], [10.147, 5.003, 20.732], [7.061, 4.149, 17.363], [6.653, 8.786, 22.124], [10.144, 3.532, 22.124], [1.399, 9.93, 22.539], [1.605, 0.115, 15.002], [3.609, 2.016, 14.435], [2.574, 3.268, 12.08], [8.254, 6.889, 14.823], [4.698, 2.665, 15.389], [3.513, 7.794, 14.099], [1.459, 8.942, 18.684], [2.85, 2.19, 13.18], [0.682, 0.608, 13.854], [2.8, 7.721, 15.519], [2.554, 6.567, 13.858], [5.484, 1.756, 16.514], [4.721, 4.159, 15.6], [2.204, 4.748, 11.686], [3.087, 0.67, 15.06], [7.417, 8.26, 14.516]]}, "structure_after_r2SCAN": {"cell_angstrom": [10.5, 10.5, 28.0], "elements": "Si O Si O O O O O O Si O O O O Si Si O Si O Si O O O O Si O Si Si O O Si O O Si Si Si O O O Si O Si O O O Si Si Si Si O O O O O O O O O O O Si Si O O Si O O Si O O O O O O O Hf Hf O O Hf O O O Hf O O Hf O Hf O O Hf O Hf O O Hf Hf O O Hf O O Hf O O O O Hf Hf Hf O O O O O Hf O Hf O O O O O O O O Hf Hf O O O Hf Hf Hf O O O O O O Hf Hf O O O O O Be O O Be Be Be Be O O Be Be Be", "tags": "0001010000110101000111100111100111110110010100100001100100011101111000111121211111212121212121111122121121212222111221222221121112212212122212221111111111111111", "positions_angstrom": [[9.522, 5.212, 6.666], [1.116, 10.161, 7.876], [8.882, 2.516, 6.659], [1.875, 8.707, 11.615], [2.77, 6.05, 5.834], [7.932, 3.017, 12.376], [8.828, 3.955, 5.882], [6.67, 3.954, 9.232], [2.35, 8.626, 5.951], [1.227, 9.735, 6.287], [1.997, 6.206, 12.458], [9.076, 5.355, 12.759], [7.623, 1.512, 6.392], [4.197, 8.322, 10.263], [9.323, 7.994, 6.606], [3.401, 4.581, 9.374], [2.025, 3.406, 5.571], [4.542, 7.228, 9.117], [2.175, 1.933, 7.622], [3.208, 9.433, 10.942], [8.229, 0.864, 10.816], [1.014, 1.896, 9.943], [1.696, 1.268, 12.574], [5.944, 7.46, 8.298], [6.15, 8.318, 6.918], [4.088, 9.891, 12.263], [9.523, 6.306, 13.984], [9.797, 8.156, 9.672], [2.756, 0.07, 9.833], [8.635, 5.38, 8.034], [1.447, 2.0, 6.164], [4.368, 10.32, 14.883], [5.923, 2.057, 11.092], [8.338, 0.447, 14.148], [9.103, 4.009, 11.921], [1.243, 2.394, 11.473], [1.71, 0.561, 5.444], [4.165, 3.178, 9.668], [8.14, 1.473, 15.383], [3.375, 7.465, 6.402], [9.518, 6.581, 5.823], [7.266, 1.638, 11.867], [7.717, 8.217, 6.498], [4.505, 5.742, 9.7], [3.365, 7.484, 8.027], [2.111, 4.739, 6.547], [0.947, 7.426, 11.949], [8.258, 4.146, 9.009], [6.875, 0.624, 7.558], [3.033, 4.495, 7.843], [9.944, 7.774, 8.112], [7.074, 0.662, 13.112], [0.006, 3.237, 12.025], [5.924, 9.937, 7.01], [8.842, 2.826, 8.257], [10.206, 9.761, 9.924], [4.935, 7.755, 5.947], [0.576, 4.932, 7.046], [10.242, 9.147, 5.917], [0.103, 7.118, 10.6], [8.6, 10.129, 9.894], [5.691, 2.697, 9.617], [5.98, 1.523, 8.551], [10.423, 7.488, 13.222], [4.594, 9.197, 13.681], [8.972, 4.431, 10.387], [8.24, 8.519, 10.143], [1.67, 0.915, 8.774], [10.326, 1.927, 6.287], [8.086, 10.448, 8.403], [2.079, 4.913, 10.181], [6.007, 8.487, 13.775], [8.166, 9.522, 14.919], [3.04, 1.316, 16.768], [1.31, 5.04, 22.456], [1.298, 10.621, 17.004], [8.316, 6.485, 20.926], [1.387, 1.519, 18.825], [2.865, 9.022, 16.585], [10.091, 8.28, 18.414], [4.679, 9.219, 18.434], [10.305, 1.551, 16.856], [6.559, 2.649, 20.45], [10.251, 2.855, 18.276], [1.304, 2.596, 22.393], [6.494, 7.041, 16.749], [3.059, 3.892, 22.032], [3.144, 6.309, 17.114], [6.56, 3.899, 22.037], [1.238, 6.685, 18.747], [4.814, 10.29, 22.453], [3.102, 2.674, 18.336], [10.057, 7.892, 20.435], [3.053, 7.91, 18.366], [8.239, 1.833, 18.477], [6.609, 9.964, 17.028], [8.52, 10.746, 16.897], [4.758, 10.587, 16.94], [6.564, 10.619, 20.639], [8.316, 10.297, 22.45], [6.36, 2.775, 18.141], [3.064, 5.363, 20.641], [8.375, 9.381, 18.627], [6.584, 8.287, 18.375], [10.06, 10.618, 20.629], [9.702, 4.595, 17.591], [3.058, 2.642, 20.445], [10.062, 7.08, 16.86], [4.814, 1.233, 20.93], [10.063, 9.146, 22.019], [1.311, 1.23, 20.918], [10.052, 2.646, 20.439], [4.647, 3.986, 18.394], [9.765, 0.553, 13.428], [8.254, 6.798, 18.695], [8.312, 2.604, 22.402], [4.814, 6.481, 20.929], [1.809, 6.761, 15.151], [3.065, 9.144, 22.023], [6.574, 7.897, 20.444], [3.067, 7.89, 20.44], [3.065, 10.615, 20.632], [4.808, 5.042, 22.461], [10.128, 9.566, 16.763], [4.922, 6.778, 18.862], [1.313, 7.849, 22.388], [4.813, 1.392, 18.777], [1.051, 5.695, 16.782], [8.361, 5.929, 16.76], [8.323, 7.853, 22.401], [6.562, 5.37, 20.647], [10.105, 5.329, 15.151], [8.311, 1.237, 20.924], [1.312, 6.476, 20.922], [5.046, 5.523, 17.069], [4.806, 2.599, 22.406], [1.623, 3.852, 17.644], [4.818, 7.85, 22.399], [8.313, 5.047, 22.457], [10.062, 5.364, 20.636], [6.965, 4.475, 17.293], [6.568, 9.147, 22.029], [10.059, 3.893, 22.028], [1.314, 10.29, 22.443], [1.626, 0.315, 14.926], [3.635, 2.231, 14.349], [2.508, 3.389, 12.037], [8.187, 6.907, 14.718], [4.684, 2.934, 15.308], [3.46, 8.021, 14.05], [1.397, 9.283, 18.608], [2.871, 2.309, 13.09], [0.744, 0.594, 13.693], [2.686, 8.032, 15.43], [2.552, 6.755, 13.834], [5.53, 2.063, 16.434], [4.648, 4.43, 15.524], [2.204, 4.874, 11.653], [3.092, 0.901, 14.987], [7.343, 8.281, 14.489]]}, "run_times": ["melt and quench of 2 cells with the learned potential PET-MAD, 64 runs (160 atoms): 2,552 to 5,423 s each on 4 vCPUs (AMD EPYC, Intel Xeon).", "r²SCAN relaxation, 127 runs (160 atoms): 100 to 763 s each on 16 vCPUs (AMD EPYC, Intel Xeon).", "HSE06 single point, 4 runs (160 atoms): 381 to 795 s each on 16 vCPUs (AMD EPYC, Intel Xeon)."]}